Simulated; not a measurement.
{"formula": "Fe(OH)Cl", "space_group": "P2_1/c", "property": "one free layer's structure and bands, and the energy to peel it off the crystal", "method": {"name": "r²SCAN+U+rVV10 (U = 2.5 eV on Fe), with HSE06 for the gap that is marked so", "program": "dft", "known_error": "Layers with moments or a Hubbard U are all but untested against measurement, and in our tests of r²SCAN+rVV10 on others its exfoliation energies lay within the wide scatter of measurements for three crystals and 35% under the one measurement for a fourth, the gaps of 11 monolayers were on average a fifth narrower than tunnelling spectra give on a substrate (which itself narrows them), and the ionisation energies of three dichalcogenides were within 0.15 eV of the usual values on a substrate, so that with the narrow gaps their affinities came out 0.4 to 0.6 eV too large, while wide-gap BN's ionisation energy was 1.5 eV too small. Those tests were all without HSE06."}, "notes": ["The layers touch through hydrogen atoms and may be held by hydrogen bonds, which hold none of the crystals in our tests.", "X lies along the layer's a, and Y along its b.", "The layer's gap and levels depend on the Hubbard U, and on the program: in our tests on three such layers, two programs' gaps differed by 0.03 to 0.5 eV.", "The layer's values leave out spin–orbit coupling.", "The free layer keeps the order of spins that it has within the crystal, and no other was tried.", "The shortest contact between the crystal's layers is H–Cl.", "The layer was relaxed with about 14 Å of vacuum between its images, keeping its symmetry, and wasn't tested for distortions or unstable vibrations. Its cell is converged to about 0.3% by its stress, with any steps made between relaxations in fixed cells.", "The space group and the ground state are the bulk crystal's, as are the sizes of the errors in the later notes, though their warnings about the method hold for the layer too.", "The remaining notes are on the crystal's structure and ground state.", "In our tests on oxides, the gap in r²SCAN with a U missed measured ones by 0.5 eV on average, and was about as often too wide as too narrow.", "r²SCAN+U+rVV10 can choose the wrong magnetic order, or give one to a crystal that really has none."], "caution": "Some of these results are doubtful; see the notes after them.", "values": {"exfoliation_energy_meV_per_Å2": 28.0, "exfoliation_energy_meV_per_atom": 69, "layer_band_gap_eV": 3.4, "layer_gap_is_direct": null, "layer_least_direct_gap_eV": 3.44, "layer_least_direct_gap_at": "a point 0.4 of the way from Γ to X", "layer_band_gap_hse06_eV": 3.96, "layer_ionisation_energy_eV": 5.57, "layer_electron_affinity_eV": 2.17, "layer_magnetic_order": "antiferromagnetic", "layer_thickness_between_outermost_nuclei_Å": 3.63, "layer_strain_when_freed_percent": {"least": -0.6, "greatest": -0.3}, "layer_spacing_in_the_crystal_Å": 5.62, "shortest_contact_between_layers_Å": 2.22}, "structure": {"free_layer": {"layer_group_in_its_standard_setting": "p2_1/b11", "cell": {"a": 5.878, "b": 6.615, "gamma": 90.0}, "columns": ["element", "x", "y", "height_Å", "moment_within_its_sphere_μB"], "atoms": [["Fe", 0.2364, 0.3699, -0.082, -3.43], ["Fe", 0.7364, 0.1301, -0.082, 3.43], ["Fe", 0.2636, 0.8699, 0.082, 3.43], ["Fe", 0.7636, 0.6301, 0.082, -3.43], ["O", 0.1003, 0.6331, -0.852, -0.01], ["O", 0.6003, 0.8669, -0.852, 0.01], ["O", 0.3997, 0.1331, 0.852, 0.01], ["O", 0.8997, 0.3669, 0.852, -0.01], ["H", 0.0998, 0.6392, -1.815, 0.0], ["H", 0.5998, 0.8608, -1.815, 0.0], ["H", 0.4002, 0.1392, 1.815, 0.0], ["H", 0.9002, 0.3608, 1.815, 0.0], ["Cl", 0.0786, 0.1025, -1.615, 0.03], ["Cl", 0.5786, 0.3975, -1.615, -0.03], ["Cl", 0.4214, 0.6025, 1.615, -0.03], ["Cl", 0.9214, 0.8975, 1.615, 0.03]], "relaxed_in": "r²SCAN+U+rVV10 (U = 2.5 eV on Fe)"}, "bulk_crystal": {"cell": {"a": 5.971, "b": 6.638, "c": 5.911, "beta": 109.81}, "sites": [["Fe", "4e", 0.0116, 0.1302, 0.2343], ["O", "4e", 0.146, 0.6349, 0.654], ["H", "4e", 0.3192, 0.6388, 0.7119], ["Cl", "4e", 0.2877, 0.1029, 0.673]], "relaxed_in": "r²SCAN+U+rVV10 (U = 2.5 eV on Fe)", "starting_structure": "a guess, made by putting other elements into another crystal's structure, and relaxing or resizing it with learned potentials"}}, "ground_state": {"method": "r²SCAN+U+rVV10", "program": "dft", "energy_above_hull_meV_per_atom": 0, "magnetic_order": "antiferromagnetic"}, "notes_on_the_results": {"notes": ["The layer's gap comes out indirect, with its valence top at X and its conduction bottom at Γ, but by under 0.1 eV, too little for the method to settle.", "In HSE06, by the DFT code, at the same positions and without spin–orbit coupling, the layer's gap is 3.96 eV. The crystal's gap in HSE06 is 3.99 eV.", "Its electrons with a Hubbard U keep the orbitals that they fill in the crystal."]}, "run_times": {"this_property": ["r²SCAN+U+rVV10 single point, 21 runs (spin-polarised): from 17 s (16 atoms, 16 k-points, cell with vacuum) to 1.8 min (32 atoms, 48 k-points) on 16 vCPUs, summing to 16 min.", "r²SCAN+U+rVV10 relaxation in a fixed cell, 10 runs (spin-polarised): from 15 s (16 atoms, 16 k-points, cell with vacuum, 4 steps) to 4.8 min (32 atoms, 48 k-points, 6 steps) on 16 vCPUs, summing to 19 min.", "r²SCAN+U+rVV10 single point with band energies, 2 runs (16 atoms, 16 k-points, spin-polarised, cell with vacuum): 32 s (bands at 42 k-points) and 90 s (bands at 58 k-points) on 16 vCPUs.", "HSE06 single point with band energies (16 atoms, 12 k-points, bands at 4 k-points, spin-polarised, cell with vacuum): 72 s on 32 vCPUs (Intel Xeon).", "HSE06 single point with band energies (32 atoms, 18 k-points, bands at 2 k-points, spin-polarised): 43 s on 16 vCPUs (AMD EPYC).", "Together these used 11 vCPU-hours."]}}